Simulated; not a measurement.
{"formula": "SrYbCd2Bi4", "space_group": "I4mm", "property": "relaxed structure and formation energy", "method": {"name": "r²SCAN+rVV10", "program": "dft", "known_error": "On compounds with a large volume per atom in our tests, it missed measured formation enthalpies by 0.06 eV per atom and volumes by 1.7% on average. Its competing phases and elements may have used any of our builds. Put on one zero, their energies agreed within 0.13 meV per atom in nine of ten, but about one magnetic run in fifty ended in another state."}, "notes": ["The hull is built from a list of measured and predicted phases of these elements, in the same method. Most of those were relaxed by a learned potential and then loosely by DFT, which in a few left the potential's cell as it was.", "Without spin–orbit coupling, which lowers free atoms of Tl, Pb, Bi and Po, the cohesive energy is too high.", "A label such as Bi1 counts that element's sites, in the structure's order.", "Our list of phases has no other structure of this formula, so none was compared.", "r²SCAN binds trivalent Yb too weakly, by about 0.6 eV for each Yb atom beyond its usual error, and divalent YbCl₂ by 0.4, in our tests against measurement."], "caution": "Some of these results are doubtful; see the notes after them.", "structure": {"cell": {"a": 4.579, "c": 22.386}, "sites": [["Sr", "2a", 0, 0, 0], ["Yb", "2a", 0, 0, 0.228], ["Cd", "4b", 0, 0.5, 0.3587], ["Bi", "2a", 0, 0, 0.4481], ["Bi", "2a", 0, 0, 0.7677], ["Bi", "4b", 0, 0.5, 0.1195]], "relaxed_in": "r²SCAN+rVV10", "before_relaxation": {"source": "a calculated one from the Open Quantum Materials Database", "space_group": "I4mm", "cell": {"a": 4.654, "c": 21.971}, "sites": [["Sr", "2a", 0, 0, 0], ["Yb", "2a", 0, 0, 0.2364], ["Cd", "4b", 0, 0.5, 0.3627], ["Bi", "2a", 0, 0, 0.456], ["Bi", "2a", 0, 0, 0.7689], ["Bi", "4b", 0, 0.5, 0.1228]]}}, "values": {"formation_energy_eV_per_atom": -0.544, "energy_above_hull_meV_per_atom": 5, "cohesive_energy_eV_per_atom": 2.67, "band_gap_eV": 0.0, "states_at_fermi_level_per_eV_per_atom": null, "unenhanced_sommerfeld_coefficient_mJ_per_K2_per_mol_of_atoms": null, "density_g_per_cm3": 9.35, "volume_Å3_per_atom": 29.34, "magnetic_order": "none", "formation_energy_with_spin_orbit_eV_per_atom": -0.523, "band_gap_with_spin_orbit_eV": 0.0, "states_at_fermi_level_with_spin_orbit_per_eV_per_atom": null, "dimensions_of_bonding": 3, "is_polar": true, "nearest_neighbours_Å": {"Cd–Bi": 3.04, "Bi–Bi": 3.24, "Yb–Bi": 3.34, "Sr–Bi": 3.44}, "neighbours": {"Sr": "8 Bi (4 at 3.44 and 4 at 3.52 Å) and 4 Cd at 3.91 Å [distorted cuboctahedron]", "Yb": "8 Bi (4 at 3.34 and 4 at 3.36 Å) and 4 Cd at 3.71 Å [distorted cuboctahedron]", "Cd": "4 Bi (2 at 3.04 and 2 at 3.06 Å), 4 Cd at 3.24 Å, 2 Yb at 3.71 Å and 2 Sr at 3.91 Å", "Bi1": "4 Cd at 3.04 Å and 4 Sr at 3.44 Å", "Bi2": "4 Cd at 3.06 Å and 4 Yb at 3.36 Å", "Bi3": "4 Bi at 3.24 Å, 2 Yb at 3.34 Å and 2 Sr at 3.52 Å"}, "lowest_mixture_of_other_formulas": [{"formula": "SrCdBi2", "space_group": "I4/mmm", "share_of_atoms": 0.5, "formation_energy_eV_per_atom": -0.593, "structure_is_from": "the Materials Project"}, {"formula": "YbCdBi2", "space_group": "P4/nmm", "share_of_atoms": 0.5, "formation_energy_eV_per_atom": -0.504, "structure_is_by_analogy": true}], "energy_above_that_mixture_meV_per_atom": 5}, "notes_on_the_results": {"notes": ["DFT reaches this structure both by itself and after a learned potential has taken the relaxation's first steps. No distortion of lower symmetry was looked for, except any that an order of spins or orbitals brings, so the crystal may be unstable against one.", "The values with spin–orbit coupling rest on a further run, with no atom moved. All the others leave it out. In our tests on four compounds of Pb, formation energies lay 0.12 eV per atom below measured enthalpies on average without the coupling, and 0.03 below with it. Its states at the Fermi level have no value with spin–orbit coupling, since the further runs, on their own k-points, don't agree well enough with the ground state.", "The formation energy is relative to fcc Sr (ferromagnetic in r²SCAN+rVV10, unlike the real metal; the moments lower that metal by about 8 meV per Sr atom), fcc Yb, hcp Cd and rhombohedral Bi.", "No lower state came from starting with parallel or opposed spins. The first, coarse run had moments, which died in the relaxation.", "It has no gap, as the valence and conduction bands overlap, by at least 0.19 eV. r²SCAN puts ytterbium's filled 4f states too high, which often closes a gap. In that functional the crystal's electrons nearly fill whole bands, so the real one may well be a semiconductor.", "No value is given for the states at the Fermi level or the Sommerfeld coefficient, since the k-mesh may be too coarse for them."]}, "run_times": {"relaxation_and_ground_state": ["The learned potential PET-MAD, first guess at the structure, which DFT may not use (8 atoms): 12 s on 4 vCPUs (AMD EPYC).", "r²SCAN+rVV10 single point, 8 runs (8 atoms): from 13 s (200 k-points, light settings) to 37 s (512 k-points) on 4 vCPUs (Intel Xeon), summing to 3.0 min.", "r²SCAN+rVV10 single point, 3 runs (16 atoms, spin-polarised, light settings): from 20 s (64 k-points) to 40 s (100 k-points) on 16 vCPUs (Intel Xeon), summing to 82 s.", "r²SCAN+rVV10 relaxation, 4 runs (8 atoms, spin-polarised): from 20 s (64 k-points, 5 steps) to 68 s (144 k-points, 7 steps) on 16 vCPUs (Intel Xeon), summing to 2.4 min.", "r²SCAN+rVV10 single point with band energies (8 atoms, 243 k-points, bands at 87 k-points): 16 s on 16 vCPUs (Intel Xeon).", "r²SCAN+rVV10 single point with density of states (8 atoms, 147 k-points, 1,176-point k-mesh for the density of states): 23 s on 16 vCPUs (Intel Xeon).", "r²SCAN+rVV10+SOC single point with density of states (8 atoms, 147 k-points, 1,176-point k-mesh for the density of states): 70 s on 16 vCPUs (Intel Xeon).", "Together these used 1.7 vCPU-hours."]}}